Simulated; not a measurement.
{"formula": "Ti5MnIr4", "space_group": "P4/mmm", "property": "relaxed structure and formation energy", "method": {"name": "r²SCAN", "program": "dft", "known_error": "On alloys and other crystals with few anions or none in our tests, it missed measured formation enthalpies by 0.05 eV per atom and volumes by 1.5% on average. Its competing phases and elements may have used any of our builds. Put on one zero, their energies agreed within 0.13 meV per atom in nine of ten, but about one magnetic run in fifty ended in another state."}, "notes": ["A learned potential took the relaxation's first steps, and DFT finished it. No distortion of lower symmetry was looked for, except any that an order of spins or orbitals brings, so the crystal may be unstable against one.", "The values with spin–orbit coupling rest on a further run, with no atom moved. All the others leave it out.", "The hull is built from a list of measured and predicted phases of these elements, in the same method. Most of those were relaxed by a learned potential and then loosely by DFT, which in a few left the potential's cell as it was.", "In our tests the cohesive energies of 22 transition metals missed by 0.4 eV per atom on average, and a compound carries its elements' errors in proportion.", "The states at the Fermi level are averaged over about 0.1 eV.", "A label such as Ti1 counts that element's sites, in the structure's order.", "The formation energy is relative to ω-Ti (lower in r²SCAN than its usual form), antiferromagnetic δ-Mn (lower in r²SCAN than its usual form) and fcc Ir.", "Our list of phases has no other structure of this formula, so none was compared."], "structure": {"cell": {"a": 2.971, "c": 16.401}, "sites": [["Ti", "1a", 0, 0, 0], ["Ti", "2g", 0, 0, 0.2093], ["Ti", "2g", 0, 0, 0.4128], ["Mn", "1d", 0.5, 0.5, 0.5], ["Ir", "2h", 0.5, 0.5, 0.1102], ["Ir", "2h", 0.5, 0.5, 0.3112]], "relaxed_in": "r²SCAN", "before_relaxation": {"source": "a calculated one from the Alexandria database", "space_group": "P4/mmm", "cell": {"a": 2.986, "c": 16.492}, "sites": [["Ti", "1a", 0, 0, 0], ["Ti", "2g", 0, 0, 0.2097], ["Ti", "2g", 0, 0, 0.413], ["Mn", "1d", 0.5, 0.5, 0.5], ["Ir", "2h", 0.5, 0.5, 0.1115], ["Ir", "2h", 0.5, 0.5, 0.3116]]}}, "values": {"formation_energy_eV_per_atom": -0.811, "energy_above_hull_meV_per_atom": 36, "cohesive_energy_eV_per_atom": 6.33, "band_gap_eV": 0.0, "states_at_fermi_level_per_eV_per_atom": 0.49, "unenhanced_sommerfeld_coefficient_mJ_per_K2_per_mol_of_atoms": 1.16, "density_g_per_cm3": 12.2, "volume_Å3_per_atom": 14.47, "magnetic_order": "none", "formation_energy_with_spin_orbit_eV_per_atom": -0.805, "band_gap_with_spin_orbit_eV": 0.0, "states_at_fermi_level_with_spin_orbit_per_eV_per_atom": 0.49, "dimensions_of_bonding": 3, "is_polar": false, "nearest_neighbours_Å": {"Ti–Mn": 2.54, "Ti–Ir": 2.66}, "neighbours": {"Ti1": "8 Ir at 2.77 Å and 6 Ti (4 at 2.97 and 2 at 3.43 Å)", "Ti2": "8 Ir (4 at 2.66 and 4 at 2.68 Å) and 6 Ti (4 at 2.97, 1 at 3.34 and 1 at 3.43 Å)", "Ti3": "4 Mn at 2.54 Å, 4 Ir at 2.68 Å and 6 Ti (1 at 2.86, 4 at 2.97 and 1 at 3.34 Å)", "Mn": "8 Ti at 2.54 Å, 4 Mn at 2.97 Å and 2 Ir at 3.10 Å", "Ir1": "8 Ti (4 at 2.66 and 4 at 2.77 Å) and 4 Ir at 2.97 Å", "Ir2": "8 Ti at 2.68 Å, 4 Ir at 2.97 Å and 1 Mn at 3.10 Å"}, "lowest_mixture_of_other_formulas": [{"formula": "TiIr", "space_group": "Cmmm", "share_of_atoms": 0.6, "formation_energy_eV_per_atom": -0.957, "structure_is_from": "OQMD"}, {"formula": "Ti2MnIr", "space_group": "Fm-3m", "share_of_atoms": 0.4, "formation_energy_eV_per_atom": -0.682, "structure_is_from": "the Materials Project"}], "energy_above_that_mixture_meV_per_atom": 36}, "notes_on_the_results": {"notes": ["No lower state came from starting with parallel or opposed spins."]}, "run_times": {"relaxation_and_ground_state": ["The learned potential PET-OMat, first guess at the structure, which DFT may not use (10 atoms): 11 s on 4 vCPUs (AMD EPYC).", "r²SCAN single point, 8 runs: from 10 s (10 atoms, 64 k-points, spin-polarised) to 58 s (20 atoms, 98 k-points, spin-polarised, light settings) on 4 vCPUs (AMD EPYC), summing to 3.5 min.", "r²SCAN single point, 11 runs (spin-polarised, light settings): from 15 s (20 atoms, 144 k-points) to 65 s (40 atoms, 72 k-points) on 16 vCPUs (AMD EPYC), summing to 4.7 min.", "r²SCAN relaxation, 4 runs (10 atoms): from 13 s (324 k-points, 8 steps) to 33 s (288 k-points, spin-polarised, 12 steps) on 16 vCPUs (AMD EPYC), summing to 94 s.", "r²SCAN single point, 3 runs (10 atoms, spin-polarised, light settings): from 40 s (256 k-points) to 42 s (200 k-points) on 4 vCPUs (AMD EPYC), summing to 2.0 min.", "r²SCAN single point, 2 runs (20 atoms, spin-polarised, light settings): 43 s (98 k-points) and 4.3 min (100 k-points) on 16 vCPUs (AMD EPYC).", "r²SCAN single point with band energies (10 atoms, 507 k-points, bands at 169 k-points): 11 s on 16 vCPUs (AMD EPYC).", "r²SCAN single point with density of states (10 atoms, 162 k-points, 1,296-point k-mesh for the density of states): 21 s on 4 vCPUs (AMD EPYC).", "r²SCAN+SOC single point with density of states (10 atoms, 162 k-points, 1,296-point k-mesh for the density of states): 22 s on 16 vCPUs (AMD EPYC).", "Together these used 3.6 vCPU-hours."]}}